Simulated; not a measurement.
{"formula": "InOF", "space_group": "Fddd", "property": "dielectric response", "method": {"name": "r²SCAN perturbation theory, at 0 K", "program": "dft", "known_error": "In our tests against measurements, in r²SCAN, electronic permittivities of main-group and closed-shell compounds were typically 4% too high (65 crystals)."}, "notes": ["The indices and the reflectance, at normal incidence, hold well below the gap and above the vibrations, and the polarisability is by Clausius and Mossotti's relation. A single permittivity is a mean over directions, and the single index and the reflectance follow from the mean electronic permittivity. The principal indices are listed lowest first, and the birefringence is their spread.", "Tensors have x along a and y in the plane of a and b, and a Born tensor is that of the atom at its site's listed position, with a row for each direction of the field.", "The listed frequencies are harmonic, at Γ and transverse, with each degenerate set given once, and a negative one is imaginary. Stability away from Γ wasn't calculated.", "The remaining notes are on the crystal's structure and ground state.", "The gap of an oxide of Zn, Cd, In or tetravalent Sn in r²SCAN is often half the real one."], "caution": "Some of these results are doubtful; see the notes after them.", "values": {"static_permittivity": null, "electronic_permittivity": 3.48, "ionic_permittivity": null, "refractive_index": 1.86, "principal_refractive_indices": [1.849, 1.867, 1.879], "birefringence": 0.03, "reflectance_below_the_gap": 0.091, "electronic_polarisability_Å3_per_formula_unit": 4.09, "static_permittivity_tensor": null, "electronic_permittivity_tensor": [[3.42, 0, 0], [0, 3.53, 0], [0, 0, 3.48]], "born_charges_e": [{"site": "In", "mean": 3.33, "tensor": [[3.24, 0, 0.25], [0, 3.4, 0], [0.36, 0, 3.35]]}, {"site": "O", "mean": -2.02, "tensor": [[-1.99, -0.44, 0], [-0.42, -2.03, 0], [0, 0, -2.03]]}, {"site": "F", "mean": -1.31, "tensor": [[-1.25, 0.35, -0.13], [0.33, -1.37, 0.55], [-0.12, 0.58, -1.32]]}], "infrared_active_frequencies_cm-1": [-25, 68, 75, 108, 137, 163, 176, 257, 339, 350, 374, 410, 427, 478, 484, 541], "permittivity_that_each_adds": null, "other_optical_frequencies_cm-1": [129, 163, 187, 189, 192, 198, 209, 266, 277, 373, 388, 401, 444, 492, 578, 610, 612], "highest_polar_longitudinal_frequency_cm-1": 594}, "structure": {"origin_choice": 2, "cell": {"a": 7.06, "b": 8.392, "c": 10.225}, "sites": [["In", "16f", 0.125, 0.4246, 0.125], ["O", "16g", 0.125, 0.125, 0.4884], ["F", "16c", 0, 0, 0]], "relaxed_in": "r²SCAN", "starting_structure": "a measured one from the Crystallography Open Database"}, "ground_state": {"method": "r²SCAN", "program": "dft", "energy_above_hull_meV_per_atom": 0, "magnetic_order": "none"}, "notes_on_the_results": {"notes": ["The static permittivity is too unsure to count as a result. A polar vibration, at 25i cm⁻¹, is too near zero to tell whether the crystal would distort, since for such a vibration a real frequency under 29 cm⁻¹ can't be told from an imaginary one. From the electrons and the real vibrations alone, the static permittivity would be 9.17 along a, 13.6 along b and 12.6 along c, with a mean of 11.8.", "The lowest optical vibration's kinetic energy is 78% F and 20% In, and the highest one's 100% O.", "The structure's symmetry forbids piezoelectricity."]}, "run_times": {"this_property": ["r²SCAN DFPT Γ-point phonons, permittivity and Born charges with their ground state (12 atoms, 96 k-points, 384-point k-mesh for the field's response in a reduced basis): 3.8 min on 16 vCPUs (AMD EPYC)."]}}